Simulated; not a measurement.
{"material": "amorphous Sb₁₅Te₆₅S₂₀", "nominal_atomic_percent": {"S": 20.0, "Sb": 15.0, "Te": 65.0}, "how_its_cells_were_made": "A learned potential (a NEP) cooled 6 melts of about 100 atoms (starting temperature 1200 K) at 0.7 K/ps, under 0.3 GPa, and another, PET-MAD, annealed them. VASP, in r²SCAN+rVV10 without spin, then relaxed each glass's atoms and volume at 0 K. The melts were cooled under a load, which was chosen to bring six trial glasses near their measured densities. So fast a quench leaves more disorder than a real glass has, and the composition may really crystallise or unmix.", "cell": "Number 6 of 6. One cell's values scatter about the glass's.", "atoms_in_the_cell": {"S": 20, "Sb": 16, "Te": 66}, "structure": {"method": "A learned potential's quench, last relaxed in r²SCAN+rVV10 by our DFT code.", "cubic_cell_side_angstrom": 15.078, "positions_angstrom": {"S": [[7.23, 10.55, 1.48], [14.04, 8.86, 7.18], [4.41, 9.74, 5.95], [3.16, 14.72, 1.73], [5.13, 10.43, 13.41], [9.29, 11.81, 4.22], [0.17, 14.98, 8.02], [1.17, 12.79, 10.88], [4.33, 8.12, 10.7], [7.29, 6.51, 10.08], [8.46, 14.0, 1.5], [12.44, 1.52, 9.67], [2.57, 8.12, 13.97], [7.22, 11.39, 7.08], [6.88, 7.37, 13.4], [12.16, 10.78, 14.4], [0.45, 14.85, 4.43], [13.02, 13.3, 10.28], [2.1, 9.93, 8.7], [0.7, 2.2, 1.99]], "Sb": [[0.64, 14.74, 1.73], [11.01, 14.63, 9.83], [1.1, 12.27, 8.42], [8.48, 14.41, 3.95], [7.01, 10.82, 4.66], [14.5, 0.28, 10.4], [3.12, 9.73, 12.16], [3.24, 2.14, 1.55], [4.96, 10.83, 8.05], [4.66, 8.66, 0.1], [5.66, 12.49, 1.32], [9.46, 11.67, 1.62], [1.96, 9.27, 6.33], [6.66, 8.61, 11.29], [0.99, 2.11, 4.64], [6.77, 5.21, 12.1]], "Te": [[5.93, 0.51, 9.44], [14.1, 8.96, 12.54], [5.63, 13.37, 4.05], [9.79, 12.35, 13.61], [11.3, 8.95, 12.14], [12.46, 14.12, 1.19], [11.02, 6.55, 6.47], [3.81, 2.38, 4.3], [3.24, 5.78, 1.76], [7.78, 2.23, 3.26], [12.68, 14.26, 5.58], [0.63, 3.29, 9.71], [3.11, 5.14, 12.49], [3.05, 6.2, 7.75], [10.45, 13.61, 7.15], [9.89, 7.27, 0.34], [13.89, 6.02, 1.69], [10.5, 4.81, 3.9], [14.16, 11.16, 3.68], [11.35, 0.63, 3.59], [10.81, 8.7, 2.47], [15.04, 7.15, 10.75], [9.62, 1.76, 7.24], [6.59, 7.21, 6.5], [9.99, 3.2, 1.66], [13.03, 5.15, 8.03], [5.45, 1.27, 12.75], [12.87, 2.69, 6.71], [7.01, 0.79, 6.91], [11.1, 4.64, 10.4], [1.39, 6.97, 3.59], [7.3, 13.46, 12.88], [3.57, 10.63, 1.93], [1.15, 11.64, 0.08], [1.91, 1.61, 7.74], [3.41, 13.73, 11.06], [14.15, 4.81, 12.1], [10.49, 10.17, 8.14], [6.44, 1.87, 0.83], [7.39, 12.99, 10.17], [6.04, 4.66, 0.35], [3.32, 14.12, 13.84], [7.31, 6.19, 2.46], [14.94, 9.63, 1.49], [9.97, 11.29, 10.86], [1.1, 5.44, 5.91], [1.4, 11.79, 5.09], [7.71, 2.22, 11.13], [3.56, 13.29, 7.47], [0.94, 4.87, 14.22], [13.46, 2.3, 14.2], [11.86, 5.23, 0.04], [13.13, 3.97, 4.16], [12.85, 8.28, 5.13], [8.77, 8.03, 4.57], [13.17, 10.95, 8.08], [13.68, 12.59, 13.94], [11.33, 0.56, 14.24], [6.72, 4.44, 6.3], [4.61, 4.02, 8.21], [8.93, 4.32, 8.29], [9.35, 4.14, 12.78], [3.11, 2.6, 11.39], [0.71, 0.43, 13.85], [4.94, 6.64, 3.98], [10.95, 7.68, 9.65]]}}, "density": {"method": "The volume that VASP's r²SCAN+rVV10 gave after the learned potential's quench.", "known_error": "It was about 4% under the measured density in 32 chalcogenide glasses and films.", "g_per_cm3": 5.33}, "thermal_conductivity": {"method": "Calculated by the harmonic theory of Allen and Feldman, in r²SCAN+rVV10 without spin, by our plane-wave PAW DFT code. That relaxed the cell's atoms again at its volume, to 0.003 eV/Å, and found its force constants by perturbation theory, at 300 eV and Γ. They were interpolated to 4×4×4 wavevectors. The long-ranged forces of the Born charges are left out in this cell, where the filled and empty levels at that k-point, which may be a defect's, lie within 0.5 eV, and the levels there are smeared by 0.05 eV. A mode's diffusivity sums its couplings to the others by the heat flux, and we gave that sum's delta function a Gaussian's standard deviation of 0.29 meV, which is four spacings of the lower half of the modes. The modes have Bose–Einstein statistics, and the structure is frozen at every temperature. Anharmonicity, the long free paths of sound waves, any electrons' heat and a film's interfaces are left out.", "known_error": "It usually reads low, and it failed its check on changes. For about 35 chalcogenide glasses and films at room temperature, it gave a median of about 0.75 of the measured value, and 0.6 to 1.15 for eight in ten. Most bulk selenides read about 0.7, as did Ge₂Sb₂Te₅, the best-measured film, while one laboratory's films and two Te-rich glasses mostly read high. It followed the changes among bulk Ge–Ga–Se glasses, but among like tellurides it did worse than assuming none. Other temperatures are unchecked, and many such glasses soften or crystallise below 600 K.", "at_300_k_w_per_m_k": 0.136, "along_x_y_and_z_at_300_k_w_per_m_k": [0.145, 0.134, 0.128], "by_temperature_w_per_m_k": {"100 K": 0.127, "150 K": 0.132, "200 K": 0.134, "250 K": 0.135, "300 K": 0.136, "400 K": 0.136, "500 K": 0.136, "600 K": 0.137}}, "run_times": ["r²SCAN+rVV10 relaxation, perturbation theory and Allen–Feldman sums in our DFT code (102 atoms): 3,366 s on 16 vCPUs (AMD EPYC)."]}